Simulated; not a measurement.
{"formula": "Ba11Sr3", "space_group": "Immm", "property": "a calculation that gave no result", "of": {"calculation": "a calculation of field gradients", "settings": {"element": "Ba", "spin_orbit": false}}, "method": {"name": "a calculation of field gradients, for the crystal as relaxed in r²SCAN", "program": "dft"}, "caution": "The crystal's structure or ground state is in some doubt; see the notes after the results.", "structure": {"cell": {"a": 4.491, "b": 19.009, "c": 21.389}, "sites": [["Ba", "2a", 0, 0, 0], ["Ba", "4h", 0, 0.2606, 0.5], ["Ba", "8l", 0, 0.1066, 0.3537], ["Ba", "8l", 0, 0.1901, 0.1714], ["Sr", "2d", 0.5, 0, 0.5], ["Sr", "4j", 0.5, 0, 0.1976]], "relaxed_in": "r²SCAN", "starting_structure": "a calculated one from the Alexandria database"}, "ground_state": {"method": "r²SCAN", "program": "dft", "energy_above_hull_meV_per_atom": 37, "magnetic_order": "ferromagnetic"}, "notes_on_the_results": {"notes": ["The electrons settled in another state when they were calculated again.", "The remaining notes are on the crystal's structure and ground state.", "DFT often gives a metal weak moments that the real one lacks, so this one's may not be real."]}, "run_times": {"this_calculation": ["r²SCAN single point with electric field gradients, 3 runs (14 atoms, spin-polarised): from 16 min (144 k-points) to 31 min (225 k-points) on 16 vCPUs (AMD EPYC), summing to 68 min."]}}